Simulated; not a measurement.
{"formula": "ScPdGa", "space_group": "Pnma", "property": "surface energy and work function", "of": {"face": "(1 0 1)", "termination": "Pd, with Sc2Ga at 0.17 Å beneath it as cut"}, "method": {"name": "r²SCAN on a slab", "program": "dft", "known_error": "In our r²SCAN tests, work functions were 0.2 eV too low on average and up to 0.7 (37 faces of 16 crystals), and five elements' mean surface energies within 21% of measurement; compounds' are untested."}, "notes": ["The surface stress is rough: in our test on one face of a metal, it went from 0.8 to 1.9 N/m with the mesh and the thickness.", "The cut breaks 14.0 Sc–Ga (2.96 to 3.03 Å), 14.0 Sc–Pd (2.82 to 2.97 Å), 4.7 Pd–Ga (2.53 Å) and 4.7 Sc–Sc (3.18 Å) bonds per nm², for the two new faces together.", "The slab is bare and stoichiometric. A learned potential (PET-OMat) chose its cut and starting positions, from which r²SCAN relaxed it. A reconstruction may have been missed, and no other thickness was tried."], "caution": "The crystal's structure or ground state is in some doubt; see the notes after the results.", "values": {"surface_energy_J_per_m2": 1.31, "work_function_eV": 3.73, "tensile_surface_stress_averaged_over_directions_N_per_m": 1.0, "outer_atoms_move_out_from_slab_middle_A": {"Pd": -0.6}}, "structure": {"cell": {"a": 6.279, "b": 4.373, "c": 7.534}, "sites": [["Sc", "4c", -0.0088, 0.25, 0.2172], ["Pd", "4c", 0.23, 0.25, 0.5877], ["Ga", "4c", 0.299, 0.25, 0.9189]], "relaxed_in": "r²SCAN", "starting_structure": "a calculated one from the Materials Project", "slab": {"atoms": 36, "thickness_A": 14.5, "surface_cell": {"a": 4.37, "b": 9.81, "gamma": 90.0}}}, "ground_state": {"method": "r²SCAN", "program": "dft", "energy_above_hull_meV_per_atom": 0, "magnetic_order": "none"}, "notes_on_the_results": {"notes": ["Another cut of this face gives 1.38 J/m².", "The remaining notes are on the crystal's structure and ground state.", "Learned potentials relaxed some other structures of this formula and put them higher, and DFT didn't calculate them, so one may still be lower."]}, "run_times": {"this_property": ["The learned potential PET-OMat, first guess at the structure, which DFT may not use (12 atoms): 7 s on 4 vCPUs (Intel Xeon).", "The learned potential PET-OMat, screening and relaxations of candidate slabs, 4 runs (at most 112 atoms): from 52 s (1 face) to 5.4 min (13 faces) on 16 vCPUs (AMD EPYC), summing to 8.4 min.", "r²SCAN relaxation in a fixed cell, 2 runs (36 atoms, 36 k-points, cell with vacuum): 4 s (5 steps) and 5 s (7 steps) on one H100 GPU.", "r²SCAN relaxation in a fixed cell (24 atoms, 45 k-points, cell with vacuum, 4 steps): 3.2 min on 4 vCPUs (Intel Xeon 6975P-C).", "r²SCAN single point, 5 runs: from 70 s (12 atoms, 1,092 k-points) to 10 min (36 atoms, 78 k-points, cell with vacuum) on 4 vCPUs, summing to 20 min.", "r²SCAN relaxation in a fixed cell, 3 runs (cell with vacuum): from 27 s (24 atoms, 45 k-points, 5 steps) to 3.6 min (48 atoms, 27 k-points, 5 steps) on 16 vCPUs, summing to 5.1 min.", "r²SCAN single point, 5 runs: from 16 s (12 atoms, 1,053 k-points) to 2.4 min (48 atoms, 52 k-points, cell with vacuum) on 16 vCPUs, summing to 4.6 min.", "Together these used 6.3 vCPU-hours and 9 s of an H100.", "These runs were for 6 cuts of its faces together."]}}